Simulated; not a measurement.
{"formula": "Ti2NiGe2", "space_group": "C2/m", "property": "plasma frequency and Fermi velocity", "method": {"name": "r²SCAN", "program": "The DFT code and BoltzTraP2 26.3.1", "known_error": "In our tests on 28 metals, its plasma frequencies missed the measured ones by 13% in the median and were mostly too high, most of all in the magnets Fe and FeSn, at 1.7 and 2.6 times the measured."}, "notes": ["BoltzTraP2 interpolated the bands from 404 irreducible k-points. The sums over the Fermi surface are at 300 K, without spin–orbit coupling. The plasma frequency is Drude's, unscreened. All electrons are taken to have one mean free path λ, which isn't calculated. Correlations that make electrons heavier are left out.", "These are the figures of the magnetic order that is given, and can change much with that order."], "caution": "The crystal's structure or ground state is in some doubt; see the notes after the results.", "values": {"plasma_frequency_eV": 2.47, "rms_fermi_velocity_1e5_m_per_s": 2.44, "resistivity_times_mean_free_path_1e-16_ohm_m2": 22.6, "lowest_plasma_frequency_eV": 2.22, "highest_plasma_frequency_eV": 2.72, "resistivity_times_mean_free_path_along_best_axis_1e-16_ohm_m2": 19.9, "resistivity_times_mean_free_path_along_worst_axis_1e-16_ohm_m2": 27.2, "spin_polarisation_of_current_percent": 9}, "structure": {"cell": {"a": 9.417, "b": 3.834, "c": 9.158, "beta": 116.83}, "sites": [["Ti", "4i", 0.0018, 0, 0.1729], ["Ti", "4i", 0.179, 0, 0.6045], ["Ni", "4i", 0.2875, 0, 0.1613], ["Ge", "4i", 0.3503, 0, 0.9344], ["Ge", "4i", 0.4613, 0, 0.6166]], "relaxed_in": "r²SCAN", "starting_structure": "a calculated one from the Alexandria database"}, "ground_state": {"method": "r²SCAN", "program": "dft", "energy_above_hull_meV_per_atom": 84, "magnetic_order": "ferromagnetic", "kind_of_order_is_decided_in_this_method": false}, "notes_on_the_results": {"notes": ["The plasma frequency is 2.72 eV at 19° from a, 2.44 at 19° from the normal to the ab plane and 2.22 along b, with a root mean square of 2.47.", "The resistivity times λ is 19.9 × 10⁻¹⁶ Ω m² at 10° from [10−1], 21.9 at 12° from [101] and 27.2 along b, with a harmonic mean of 22.6.", "The mean plasma frequency is 1.82 eV for the majority spin and 1.67 eV for the minority spin, which add in squares. In these sums the two spins have 0.36 and 0.22 states per eV and atom, with root-mean-square velocities of 2.28 and 2.70 × 10⁵ m/s. With one relaxation time, the current's spin polarisation is 9%, in favour of the majority spin.", "The remaining notes are on the crystal's structure and ground state.", "The magnetic order is undecided, since the lowest states are too close to rank with confidence. DFT often gives a metal weak moments that the real one lacks, so this one's may not be real."]}, "run_times": {"this_property": ["r²SCAN single point with band energies, 3 runs (10 atoms, 675 k-points, spin-polarised): from 54 s (bands at 404 k-points) to 66 s (bands at 320 k-points) on 16 vCPUs (Intel Xeon), summing to 3.0 min.", "BoltzTraP2, band interpolation and Boltzmann transport, 2 runs (10 atoms): 4 s (12 bands, 148 irreducible k-points) and 4 s (13 bands, 404 irreducible k-points) on 4 vCPUs (Intel Xeon).", "Together these used 48 vCPU-minutes."]}}